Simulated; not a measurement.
{"formula": "TlPb2Br5", "space_group": "I4/mcm", "property": "effective masses", "method": {"name": "r²SCAN+rVV10 without spin–orbit coupling or phonons, as the bare bands' conductivity masses, averaged over each edge's carriers at 300 K", "program": "The DFT code and BoltzTraP2 26.3.1", "known_error": "Without spin–orbit coupling, masses in compounds of Tl, Pb, Bi, Po or At can be far off, and in our tests on two lead chalcogenides were about four times the measured ones or more."}, "notes": ["A carrier's mass is the harmonic mean over directions.", "The distance to the next band is the least at one k-point, among the states within 0.1 eV of the edge.", "Spin–orbit coupling on its heavy atoms can change the masses markedly.", "Coordinates of k are in the reciprocal axes of the conventional cell.", "The remaining notes are on the crystal's structure and ground state.", "Without spin–orbit coupling, the gap in r²SCAN+rVV10 of a halide of Tl or Pb is typically about 10% too narrow.", "With spin–orbit coupling a gap in r²SCAN+rVV10 is usually too narrow, so it needn't be nearer the real one than the gap without."], "values": {"electron_mass_mₑ": 0.71, "electron_masses_by_direction_mₑ": {"in the ab plane": 0.5, "along c": 4.5}, "electron_density_of_states_mass_mₑ": 1.7, "effective_density_of_conduction_states_at_300_K_per_cm3": 5.4e+19, "conduction_bottom_at": "zone-boundary point k = (0, 0, 1)", "distance_to_the_next_conduction_band_eV": 0.03, "hole_mass_mₑ": 1.2, "hole_masses_by_direction_mₑ": {"in the ab plane": 1.2, "along c": 1.2}, "hole_density_of_states_mass_mₑ": 3.6, "effective_density_of_valence_states_at_300_K_per_cm3": 1.7e+20, "valence_top_at": "zone-boundary point k = (0.5, 0.5, 0)", "distance_to_the_next_valence_band_eV": 0.01}, "structure": {"cell": {"a": 8.361, "c": 14.043}, "sites": [["Tl", "4a", 0, 0, 0.25], ["Pb", "8h", 0.1623, 0.6623, 0], ["Br", "4c", 0, 0, 0], ["Br", "16l", 0.155, 0.655, 0.3593]], "relaxed_in": "r²SCAN+rVV10", "starting_structure": "a calculated one from the Open Quantum Materials Database"}, "ground_state": {"method": "r²SCAN+rVV10", "program": "dft", "energy_above_hull_meV_per_atom": 0, "magnetic_order": "none"}, "run_times": {"this_property": ["r²SCAN+rVV10 single point with band energies, 6 runs (16 atoms, 3×3×3 k-mesh): from 9 s (bands at 18 k-points) to 65 s (bands at 320 k-points) on 16 vCPUs (Intel Xeon), summing to 3.1 min.", "BoltzTraP2, band interpolation and Boltzmann transport (16 atoms, 11 bands, 483 irreducible k-points): 9 s on 4 vCPUs (Intel Xeon).", "Together these used 50 vCPU-minutes."]}}